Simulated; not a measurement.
{"formula": "K3Se2S", "space_group": "P-62m", "property": "refractive index and optical absorption", "method": {"name": "r²SCAN+rVV10 by independent particles, moved to HSE06's gap, without excitons, local fields, phonons or spin–orbit coupling", "program": "dft", "known_error": "In our tests on 54 crystals with direct gaps over 1.2 eV, it missed the refractive index measured below the gap by 3% on average, while Abbe numbers were about a quarter too high, and absorption near the edge was often only half the measured."}, "notes": ["Local fields, which are strong in a molecule or a molecular ion, would lower the index most along its bonds, and can halve the birefringence.", "The onsets share the error of HSE06's gap. In our tests on 150 semiconductors to which it gave 1 to 4 eV, HSE06 missed the measured gap by 0.3 eV on average, and was up to about 1 eV too narrow in ionic ones."], "caution": "Some of these results are doubtful; see the notes after them.", "values": {"refractive_index_at_long_wavelengths": 1.88, "electronic_permittivity": 3.54, "refractive_index_at_589_nm": 1.96, "refractive_index_at_589_nm_by_polarisation": {"across c": 1.8, "along c": 2.24}, "birefringence_at_long_wavelengths": 0.37, "birefringence_at_589_nm": 0.434, "abbe_number": null, "onset_of_direct_absorption_at_1_per_μm_eV": 4.23, "onset_above_band_gap_eV": 2.52, "onset_of_direct_absorption_at_10_per_μm_eV": 4.43, "direct_absorption_at_589_nm_per_μm": 0, "efficiency_of_an_ideal_solar_cell_0.5_μm_thick_by_direct_absorption_percent": 4.4}, "structure": {"cell": {"a": 8.679, "c": 5.96}, "sites": [["K", "3f", 0.3006, 0, 0], ["K", "3g", 0.654, 0, 0.5], ["Se", "4h", "1/3", "2/3", 0.2026], ["S", "2e", 0, 0, 0.3213]], "relaxed_in": "r²SCAN+rVV10", "starting_structure": "a calculated one from the Open Quantum Materials Database"}, "ground_state": {"method": "r²SCAN+rVV10", "program": "dft", "energy_above_hull_meV_per_atom": 0, "magnetic_order": "none"}, "notes_on_the_results": {"notes": ["Every transition is moved up by 0.70 eV, which makes the least direct gap 2.23 eV, as in HSE06. The band gap in HSE06 is 1.71 eV, and without phonons nothing is absorbed between the two.", "The transition across r²SCAN+rVV10's least direct gap, at A, is weak: its Kane energy 2|p|²/m is 0.10 eV, as a mean over polarisations (0.15 across c and 0.00 along c). That is summed over the 2 transitions within about 0.03 eV of the lowest. The first transition at that point whose mean Kane energy is 1 eV or more lies 2.17 eV higher.", "Direct absorption that is under 1 per μm, but can still matter in a thick piece, begins at the least direct gap of 2.23 eV.", "Some polarisation reaches 1 per μm at 2.32 eV, and each has done so by 4.04 eV. But they don't all reach it at once until 4.43 eV. By axis, it is first reached at 2.32 eV across c and 4.04 eV along c.", "Up to 9 eV, the mean ε₂, smoothed by 0.1 eV, has peaks of 5.6 at 4.7 eV and 5.7 at 7.5 eV.", "The mean index rises by 0.0481 from 656 to 486 nm, for an Abbe number of 20.0, which doesn't count, since the crystal absorbs at or near those wavelengths.", "Sunlight (AM1.5G) offers 22.3 mA/cm² above the band gap of 1.71 eV, of which a film 500 nm thick on a mirror, with no reflection at its front, absorbs 3.5 by direct transitions. With only the radiative loss of a perfect absorber with that gap, a film's efficiency would be 4.4%. With so indirect a gap a real film also absorbs with a phonon's help, as silicon does, and could be far more efficient.", "Spin–orbit coupling, which is left out, narrows the least direct gap by 0.11 eV, and may move the onsets by as much.", "The remaining notes are on the crystal's structure and ground state.", "At its size, the gap in r²SCAN+rVV10 is typically 20 to 40% too narrow, by our tests, and can be under half the real one."]}, "run_times": {"this_property": ["HSE06 single point with band energies (12 atoms, 45 k-points, bands at 4 k-points): 26 s on 16 vCPUs (AMD EPYC).", "r²SCAN+rVV10 single point with independent-particle optics (12 atoms, 80 k-points, 133 bands, k·p interpolation between the k-points): 2.1 min on 4 vCPUs (Intel Xeon).", "r²SCAN+rVV10 single point with independent-particle optics (12 atoms, 80 k-points, 1 k-point for the optics, 24 empty bands): 55 s on 4 vCPUs (Intel Xeon).", "Together these used 19 vCPU-minutes."]}}